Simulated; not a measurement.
{"formula": "PdGeTe3", "space_group": "C2/m", "property": "refractive index and optical absorption", "method": {"name": "r²SCAN+rVV10 by independent particles, moved to HSE06's gap, without excitons, local fields, phonons or spin–orbit coupling", "program": "dft", "known_error": "In our tests on 54 crystals with direct gaps over 1.2 eV, it missed the refractive index measured below the gap by 3% on average, while Abbe numbers were about a quarter too high, and absorption near the edge was often only half the measured."}, "notes": ["The onsets share the error of HSE06's gap. In our tests on nine compounds of Pd, Pt or Ir without moments, none an oxide, fluoride or chloride, HSE06 missed the measured gap by 0.3 eV on average, either way.", "Coordinates of k are in the reciprocal axes of the conventional cell.", "The remaining notes are on the crystal's structure and ground state.", "Without spin–orbit coupling, a narrow gap in r²SCAN+rVV10 of a compound of Sb, Te, Hg or Tl can be too wide as well as too narrow."], "caution": "Some of these results are doubtful; see the notes after them.", "values": {"refractive_index_at_long_wavelengths": 3.72, "electronic_permittivity": 13.8, "refractive_index_at_589_nm": 4.38, "refractive_index_at_589_nm_by_polarisation": {"at 7° from a": 3.22, "nearly perpendicular to the ab plane": 4.5, "along b": 5.18}, "birefringence_at_long_wavelengths": 0.39, "birefringence_at_589_nm": 1.961, "abbe_number": null, "onset_of_direct_absorption_at_1_per_μm_eV": 1.07, "onset_above_band_gap_eV": 0.41, "onset_of_direct_absorption_at_10_per_μm_eV": 1.52, "direct_absorption_at_589_nm_per_μm": 41, "efficiency_of_an_ideal_solar_cell_0.5_μm_thick_by_direct_absorption_percent": 18.0}, "structure": {"cell": {"a": 15.896, "b": 3.938, "c": 9.96, "beta": 104.41}, "sites": [["Pd", "4i", 0.1203, 0, 0.4692], ["Ge", "4i", 0.4112, 0, 0.1941], ["Te", "4i", 0.1322, 0, 0.979], ["Te", "4i", 0.3097, 0, 0.3638], ["Te", "4i", 0.4207, 0, 0.7083]], "relaxed_in": "r²SCAN+rVV10", "starting_structure": "a calculated one from the Alexandria database"}, "ground_state": {"method": "r²SCAN+rVV10", "program": "dft", "energy_above_hull_meV_per_atom": 82, "magnetic_order": "none"}, "notes_on_the_results": {"notes": ["Every transition is moved up by 0.38 eV, which makes the least direct gap 0.68 eV, as in HSE06. That is also its band gap, to within 0.02 eV.", "The transition across r²SCAN+rVV10's least direct gap, at a point near k = (0.14, 0, 0.45), is weak: its Kane energy 2|p|²/m is 0.08 eV, as a mean over polarisations. The first transition at that point whose mean Kane energy is 1 eV or more lies 2.36 eV higher.", "Direct absorption that is under 1 per μm, but can still matter in a thick piece, begins at the least direct gap of 0.68 eV.", "Some polarisation reaches 1 per μm at 0.71 eV, and at 1.36 eV all of them do, a spread of 0.65 eV. The first polarisation lies at 26° from a and the last along b, 90° apart.", "Up to 8 eV, the mean ε₂, smoothed by 0.1 eV, has peaks of 20 at 2.4 eV and 9.7 at 4.1 eV.", "Light of 589 nm lies above the direct gap, so the index there is the real part of a complex one, which we haven't tested and which can change fast with the wavelength. The mean index doesn't rise from 656 nm to 486, where it is 4.98 and 3.35, so it has no Abbe number.", "Sunlight (AM1.5G) offers 61.1 mA/cm² above the band gap of 0.66 eV, of which a film 500 nm thick on a mirror, with no reflection at its front, absorbs 51.1. With only the radiative loss of a perfect absorber with that gap, a film's efficiency would be 18.0%. That is as uncertain as the absorption near the edge.", "The shift exceeds the gap that it corrects, so the strength of the absorption near the edge is uncertain. Local fields would lower the index and the absorption most for light polarised perpendicular to its chains. If p, d or f levels of Te form a band edge, spin–orbit coupling mixes them, which can brighten a weak or forbidden transition, though not one that parity forbids, and can shrink the spread between polarisations.", "Spin–orbit coupling, which is left out, narrows the band gap by 0.13 eV, but hardly changes the least direct one.", "The remaining notes are on the crystal's structure and ground state.", "The crystal's relaxation moved far from the starting structure."]}, "run_times": {"this_property": ["HSE06 single point with band energies, 2 runs (10 atoms, 60 k-points): 33 s (bands at 5 k-points) and 41 s (bands at 6 k-points) on 16 vCPUs (AMD EPYC).", "HSE06 single point (10 atoms, 60 k-points): 27 s on 16 vCPUs (AMD EPYC).", "r²SCAN+rVV10 single point with independent-particle optics (10 atoms, 120 k-points, 60-point k-mesh for the optics, 144 bands, k·p interpolation between the k-points): 1.7 min on 4 vCPUs (AMD EPYC).", "r²SCAN+rVV10 single point with independent-particle optics (10 atoms, 120 k-points, 1 k-point for the optics, 24 empty bands): 51 s on 4 vCPUs (AMD EPYC).", "Together these used 37 vCPU-minutes."]}}